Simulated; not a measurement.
{"formula": "LiBe2AlTe4", "space_group": "I-42m", "property": "Bader charges", "method": {"name": "r²SCAN+rVV10, with Bader's analysis of the density", "program": "our DFT code", "known_error": "In our tests on over 100 crystals, our DFT code's and VASP's mean charges of an element differed by 0.01 e in the median, and by about 0.3 e at most, in perchlorates, where our DFT code's match a calculation with all the electrons."}, "notes": ["A Bader charge is not an oxidation state: in a salt it's usually smaller, and in an alloy it also counts how the atoms share the space.", "Our own script averages the atoms' charges, and gives any maximum of the density on a bond between two like atoms of a non-metal or metalloid to those atoms.", "The values leave out spin–orbit coupling.", "The remaining notes are on the crystal's structure and ground state.", "The gap in r²SCAN+rVV10 is typically 20 to 30% too narrow, by our tests.", "With spin–orbit coupling a gap in r²SCAN+rVV10 is usually too narrow, so it needn't be nearer the real one than the gap without."], "values": {"mean_charges_e": {"Li": 0.86, "Be": 1.55, "Al": 2.01, "Te": -1.49}, "mean_basin_volumes_Å3": {"Li": 3.6, "Be": 3.2, "Al": 8.2, "Te": 46.5}}, "structure": {"cell": {"a": 5.872, "c": 11.86}, "sites": [["Li", "2a", 0, 0, 0], ["Be", "4d", 0, 0.5, 0.25], ["Al", "2b", 0, 0, 0.5], ["Te", "8i", 0.2486, 0.2486, 0.3643]], "relaxed_in": "r²SCAN+rVV10", "starting_structure": "a calculated one from the Alexandria database"}, "ground_state": {"method": "r²SCAN+rVV10", "program": "our DFT code", "energy_above_hull_meV_per_atom": 41, "magnetic_order": "none"}, "run_times": {"this_property": ["Our DFT code, r²SCAN+rVV10 single point with Bader charges (8 atoms, 200 k-points): 32 s on 4 vCPUs (Intel Xeon)."]}}